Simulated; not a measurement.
{"formula": "CsCOF3", "space_group": "P2_1/c", "property": "band gap under pressure", "method": {"name": "r²SCAN, from cells of slightly less and more volume with the shape and atoms relaxed, at 0 K", "program": "dft", "known_error": "In our tests of r²SCAN on nine mostly stiff crystals without moments, the gap's dE/d ln V was on average 1.0 eV from the measured one and its dE/dP 7 meV per GPa, though a soft crystal's error per GPa can be many times that."}, "notes": ["The remaining notes are on the crystal's structure and ground state.", "The gap of a halide in r²SCAN is typically 25 to 35% too narrow, by our tests."], "structure": {"cell": {"a": 5.906, "b": 7.764, "c": 9.513, "beta": 90.67}, "sites": [["Cs", "4e", 0.2289, 0.1567, 0.1811], ["C", "4e", 0.2397, 0.7062, 0.0645], ["O", "4e", 0.0689, 0.7076, 0.5818], ["F", "4e", 0.2659, 0.6282, 0.9324], ["F", "4e", 0.2746, 0.5668, 0.1582], ["F", "4e", 0.4504, 0.703, 0.5797]], "relaxed_in": "r²SCAN", "starting_structure": "a calculated one from the Materials Project"}, "values": {"gap_slope_with_pressure_meV_per_GPa": 247, "gap_slope_with_log_volume_eV": -3.78, "least_direct_gap_slope_with_log_volume_eV": -3.83, "hydrostatic_bulk_modulus_GPa": 15.3}, "ground_state": {"method": "r²SCAN", "program": "dft", "energy_above_hull_meV_per_atom": 0, "band_gap_eV": 6.92, "magnetic_order": "none"}, "notes_on_the_results": {"notes": ["With 2% less and more volume (steps of 0.02 in ln V), and the shape and atoms relaxed, the pressure changes by +0.32 and −0.29 GPa, which is a bulk modulus of 15.3 GPa. Each 1% of volume changes a by 0.26%, b by 0.44% and c by 0.30%, and the angles too.", "The r²SCAN gap changes by +79 meV when squeezed and by −72 meV when stretched, so dE/d ln V is −3.78 eV and dE/dP is 247.4 meV per GPa.", "The least direct gap changes by +78 meV when squeezed and by −75 meV when stretched, so its dE/d ln V is −3.83 eV and its dE/dP is 250.6 meV per GPa."]}, "run_times": {"this_property": ["r²SCAN relaxation in a fixed cell, 9 runs (24 atoms, 90 k-points): from 9 s (1 step) to 39 s (7 steps) on 16 vCPUs (AMD EPYC), summing to 4.0 min.", "r²SCAN single point with band energies, 3 runs (24 atoms, 24 k-points, bands at 58 k-points): 10 to 12 s each on 16 vCPUs (AMD EPYC), summing to 33 s.", "Together these used 72 vCPU-minutes."]}}